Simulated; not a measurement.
{"conductor": "IrAl (CsCl type)", "space_group": "Pm-3m (221)", "shape": "a free-standing wire along [110]", "atoms_in_the_bare_cut's_repeat": "Al8Ir8", "nominal_diameter_nm_at_r²SCAN's_lattice": 0.8, "series": ["The wires of IrAl (CsCl type) along [110]", "Conductors' bare wires of about 0.8 nm in diameter"], "about": "The ballistic conductance counts the channels that are open along the current, with the atoms at rest. It's the most that this perfect periodic structure could pass, with ideal contacts, and isn't a resistivity: a real line conducts far less once it's longer than a mean free path, and roughness can scatter its surface's states most.", "method": "Plane-wave PAW DFT in VASP, in r²SCAN, PBEsol, RPBE and PBEsol+SOC, at 450 eV, with the datasets Al and Ir, about 11 Å of vacuum and no dipole correction. The structure is r²SCAN's, and in PBEsol and RPBE it's scaled evenly to that method's own bulk volume, without being relaxed again. PBEsol+SOC adds spin–orbit coupling to PBEsol's converged potential, without further self-consistency. The self-consistent run, which gives the work function, has a Gaussian smearing of 0.06 eV, and k-points that span 60 Å or more. In its fixed potential we took the bands and their slopes at 48 k-points in r²SCAN, on a mesh that is 4 times as fine near the Fermi level. Our own script then continued each level linearly across its cell of that mesh, found the chemical potential at 300 K, and averaged the number of open channels over the electrons' energies. The bulk's values are calculated likewise, along the same direction. The nominal diameter and cross-section are those of a cylinder that holds the conductor's atoms at the bulk's mean volume for an atom. The excess energy is at 0 K, over as much of the bulk crystal as its atoms make. 1 fΩ m² is 10⁻¹⁵ Ω m², and one quantum is 77.5 µS.", "structure_found_by": "Of the round cuts of about this diameter through the crystal, we took the one that breaks the fewest bonds for its girth and keeps near the formula, by a count of bonds and not by DFT. It keeps r²SCAN's bulk lattice along its axis, in the shortest repeat. PBEsol relaxed all its atoms, both as cut and from a shaken start with no symmetry. The shaken one ended no lower, to within 6 meV, so r²SCAN then relaxed the other. Longer repeats and other packings weren't searched, so it needn't be the lowest form, and a real wire might reconstruct or break up. r²SCAN's relaxation has 0.1 eV of smearing, and k-points that span 40 Å or more. With those it also tried a start with parallel moments and one with mixed signs. No moment of 0.1 μB stayed that lowers the cell by 3 meV, so the final runs start with no spin. r²SCAN was also searched again with its final run's settings, from parallel and mixed moments, and the lowest settled state is taken if it's over 3 meV lower, in that method alone and with no further relaxation.", "tests": "Our sums gave free electrons' exact conductance within 1% in one, two and three dimensions, but they can miscount at a node or a small gap, usually upwards, unless the mesh there is very fine. Several metals' bulk conductances are within about 1% of those that a second code, our DFT code, gave by another method, and CoSi's and CuAl2's within 3%. A finer mesh moved most tested bulks' by at most about 1%. In six wires, of Cu, Ru, Mo, NiAl, CoSi and NbAs, a cutoff of 600 eV, 5 Å more vacuum or denser k-points in the self-consistent run moved r²SCAN's conductance by at most 1.3%, its excess energy by 0.2% and its work function by 0.09 eV (2%). Two other settings matter more. ", "lab_check": "The conductance hasn't been checked against measurements. The work functions missed our check, on 24 clean faces of ten elements, in films of 1.5 nm or more, against Derry, Kern and Worth's recommended values (as arXiv:1902.07811 quotes them). On average r²SCAN's were 0.28 eV (5.9%) off, PBEsol's 0.20 eV (4.2%) and RPBE's 0.41 eV (8.7%), mostly too low, where our mark was 5%. Their changes between faces were 38 to 43% off, against a mark of 35%, though about 89% had the right sign.", "results": {"r²SCAN": {"ballistic_conductance_along": {"[110]": {"in_quanta_of_2e2_over_h": 4.46, "per_area_of_the_cross_section_per_fOhm_m2": 0.682, "the_bulk's_per_fOhm_m2": 0.306, "over_the_bulk's": 2.23, "quanta_with_the_chemical_potential_shifted_by_eV": {"-0.2": 4.01, "-0.1": 4.01, "+0.1": 4.97, "+0.2": 5.04}, "conductivity_over_the_bulk's_if_all_states_had_one_lifetime": 1.63}}, "density_of_states_at_the_chemical_potential_per_eV_and_atom_of_the_conductor": 0.339, "the_bulk's_density_of_states": 0.181, "work_function_eV": 4.5, "excess_energy_eV_per_atom": 1.192, "excess_energy_per_nominal_surface_J_m2": 2.86}, "PBEsol": {"lengths_scaled_by": 0.9989, "ballistic_conductance_along": {"[110]": {"in_quanta_of_2e2_over_h": 4.38, "per_area_of_the_cross_section_per_fOhm_m2": 0.671, "the_bulk's_per_fOhm_m2": 0.321, "over_the_bulk's": 2.09, "quanta_with_the_chemical_potential_shifted_by_eV": {"-0.2": 4.1, "-0.1": 4.01, "+0.1": 5.04, "+0.2": 5.85}, "conductivity_over_the_bulk's_if_all_states_had_one_lifetime": 1.59}}, "density_of_states_at_the_chemical_potential_per_eV_and_atom_of_the_conductor": 0.317, "the_bulk's_density_of_states": 0.194, "work_function_eV": 4.52, "excess_energy_eV_per_atom": 1.218, "excess_energy_per_nominal_surface_J_m2": 2.93}, "RPBE": {"lengths_scaled_by": 1.0122, "ballistic_conductance_along": {"[110]": {"in_quanta_of_2e2_over_h": 4.33, "per_area_of_the_cross_section_per_fOhm_m2": 0.646, "the_bulk's_per_fOhm_m2": 0.321, "over_the_bulk's": 2.01, "quanta_with_the_chemical_potential_shifted_by_eV": {"-0.2": 4.02, "-0.1": 4.01, "+0.1": 5.05, "+0.2": 6.38}, "conductivity_over_the_bulk's_if_all_states_had_one_lifetime": 1.53}}, "density_of_states_at_the_chemical_potential_per_eV_and_atom_of_the_conductor": 0.32, "the_bulk's_density_of_states": 0.21, "work_function_eV": 4.36, "excess_energy_eV_per_atom": 1.014, "excess_energy_per_nominal_surface_J_m2": 2.37}, "PBEsol+SOC": {"lengths_scaled_by": 0.9989, "ballistic_conductance_along": {"[110]": {"in_quanta_of_2e2_over_h": 3.7, "per_area_of_the_cross_section_per_fOhm_m2": 0.566, "the_bulk's_per_fOhm_m2": 0.307, "over_the_bulk's": 1.85, "quanta_with_the_chemical_potential_shifted_by_eV": {"-0.2": 4.21, "-0.1": 3.98, "+0.1": 3.68, "+0.2": 4.98}, "conductivity_over_the_bulk's_if_all_states_had_one_lifetime": 1.09}}, "density_of_states_at_the_chemical_potential_per_eV_and_atom_of_the_conductor": 0.337, "the_bulk's_density_of_states": 0.198}}, "agreement_on_the_conductance_per_area": {"[110]": {"range_across_methods_as_percent_of_their_mean": 18, "it_is": "above the bulk's in every method"}}, "inside_the_wire": {"about": "In r²SCAN. The shares of the conductance along [110] weigh each state by its projections on the atoms' spheres, which favour d orbitals.", "a_bond_joins_atoms_of_the_ideal_cut_within_A": 3.11, "percent_of_the_bulk's_bonds_lost": 34, "mean_change_in_a_bond's_length_percent": -1.6, "widest_distance_across_between_nuclei_A": 6.6, "percent_of_atoms_that_lost_a_bond": 88, "percent_of_the_conductance_on_those": 99}, "structure_in_r²SCAN": {"repeat_A": [[4.2342, 0.0, 0.0]], "currents'_directions": {"[110]": [1.0, 0.0, 0.0]}, "atoms_A": [["Al", 2.117, 3.544, 7.794], ["Al", 0.0, 5.456, 7.794], ["Ir", 0.0, 3.491, 6.145], ["Ir", 0.0, 3.49, 9.443], ["Ir", 2.117, 5.51, 6.145], ["Ir", 2.117, 5.509, 9.443], ["Al", 0.0, 1.428, 7.794], ["Al", 2.117, 3.358, 4.864], ["Al", 2.117, 3.358, 10.724], ["Ir", 2.117, 1.548, 6.371], ["Ir", 2.117, 1.548, 9.217], ["Al", 0.0, 5.642, 4.864], ["Al", 0.0, 5.642, 10.724], ["Al", 2.117, 7.572, 7.794], ["Ir", 0.0, 7.452, 9.217], ["Ir", 0.0, 7.452, 6.371]]}, "run_times": ["r²SCAN relaxation of a bulk crystal, in VASP, 2 runs (2 atoms): 14 to 30 s each on 16 vCPUs (AMD EPYC, Intel Xeon).", "r²SCAN bands of a bulk crystal, in VASP (2 atoms): 259 s on 16 vCPUs (AMD EPYC).", "PBEsol relaxation of a bulk crystal, in VASP, 2 runs (2 atoms): 6 to 9 s each on 16 vCPUs (AMD EPYC, Intel Xeon).", "PBEsol bands of a bulk crystal, in VASP (2 atoms): 107 s on 16 vCPUs (AMD EPYC).", "RPBE relaxation of a bulk crystal, in VASP, 2 runs (2 atoms): 5 to 11 s each on 16 vCPUs (Intel Xeon).", "RPBE bands of a bulk crystal, in VASP (2 atoms): 81 s on 16 vCPUs (AMD EPYC).", "PBEsol bands with spin–orbit coupling of a bulk crystal, in VASP (2 atoms): 202 s on 16 vCPUs (Intel Xeon).", "PBEsol relaxation of a wire, in VASP, 2 runs (16 atoms): 112 to 124 s each on 32 vCPUs (AMD EPYC).", "r²SCAN relaxation of a wire, in VASP (16 atoms): 194 s on 32 vCPUs (Intel Xeon).", "r²SCAN single point of a wire, in VASP, 4 runs (16 atoms): 261 to 482 s each on 32 vCPUs (AMD EPYC, Intel Xeon).", "r²SCAN bands of a wire, in VASP (16 atoms): 581 s on 32 vCPUs (AMD EPYC).", "r²SCAN single point of a bulk crystal, in VASP (2 atoms): 93 s on 16 vCPUs (AMD EPYC).", "PBEsol bands of a wire, in VASP (16 atoms): 332 s on 32 vCPUs (Intel Xeon).", "PBEsol single point of a bulk crystal, in VASP (2 atoms): 51 s on 16 vCPUs (AMD EPYC).", "RPBE bands of a wire, in VASP (16 atoms): 269 s on 32 vCPUs (Intel Xeon).", "RPBE single point of a bulk crystal, in VASP (2 atoms): 39 s on 16 vCPUs (Intel Xeon).", "PBEsol bands with spin–orbit coupling of a wire, in VASP (16 atoms): 727 s on 32 vCPUs (AMD EPYC)."]}